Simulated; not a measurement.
{"formula": "CsKCd2Cl6", "space_group": "Cmcm", "property": "Bader charges", "method": {"name": "r²SCAN+rVV10, with Bader's analysis of the density", "program": "our DFT code", "known_error": "In our tests on over 100 crystals, our DFT code's and VASP's mean charges of an element differed by 0.01 e in the median, and by about 0.3 e at most, in perchlorates, where our DFT code's match a calculation with all the electrons."}, "notes": ["A Bader charge is not an oxidation state: in a salt it's usually smaller, and in an alloy it also counts how the atoms share the space.", "Our own script averages the atoms' charges, and gives any maximum of the density on a bond between two like atoms of a non-metal or metalloid to those atoms.", "The remaining notes are on the crystal's structure and ground state.", "The gap of a halide in r²SCAN+rVV10 is typically 25 to 35% too narrow, by our tests."], "structure": {"cell": {"a": 16.558, "b": 11.34, "c": 5.709}, "sites": [["Cs", "4c", 0, 0.1211, 0.25], ["K", "4c", 0, 0.6223, 0.25], ["Cd", "8g", 0.2472, 0.3759, 0.25], ["Cl", "8g", 0.1006, 0.3852, 0.25], ["Cl", "8g", 0.1063, 0.8566, 0.25], ["Cl", "8g", 0.2438, 0.1221, 0.25]], "relaxed_in": "r²SCAN+rVV10", "starting_structure": "a calculated one from the Alexandria database"}, "values": {"mean_charges_e": {"Cs": 0.85, "K": 0.87, "Cd": 1.21, "Cl": -0.69}, "mean_basin_volumes_Å3": {"Cs": 33.1, "K": 20.8, "Cd": 16.9, "Cl": 30.0}}, "ground_state": {"method": "r²SCAN+rVV10", "program": "our DFT code", "energy_above_hull_meV_per_atom": 68, "magnetic_order": "none"}, "notes_on_the_results": {"notes": ["The remaining notes are on the crystal's structure and ground state.", "The crystal's relaxation began in space group C2/c with 20 atoms in the primitive cell, and ended within 0.03 Å of the higher symmetry of space group Cmcm."]}, "run_times": {"this_property": ["Our DFT code, r²SCAN+rVV10 single point with Bader charges (20 atoms, 80 k-points): 16 s on 16 vCPUs (Intel Xeon)."]}}